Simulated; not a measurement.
{"material": "Cr in Cu", "family": "solutes and stacking faults in copper", "design": {"metal": "Cu", "solute": "Cr"}, "subject": "A solute's effect on the intrinsic stacking fault of an fcc metal", "method": "The DFT code: r²SCAN with PAW at 420 eV and Gaussian smearing of 0.2 eV, extrapolated to none. Periodic stacks of six close-packed layers of four atoms, with and without an intrinsic fault, have their atoms relaxed in a fixed cell, on a mesh of 15×15×5 k-points, or 17×17×6 in Cu. A solute's volume comes from the stress in a cube of 108 atoms, which the learned potential PET-OMat relaxes first. It has 6×6×6 k-points, or 3×3×3 where a solute off centre leaves too little symmetry, which moved three solutes' volumes by 0.3 to 0.8 Å³. Solutes from Ti to Co, Nb to Ru and Ta to Os are given a starting spin. If PET-OMat finds that a rattle lowers any stack with the solute, all four start from its rattled minima. Those stacks, and the ones with spin in Ag or Au, have 11×11×4 k-points, or 13×13×5 in Cu. Those with Fe or Co have 9×9×3, which moved their unrelaxed slopes by under 0.2 mJ/m². They are also relaxed from four random fillings of that atom's d shell, and the lowest state counts.", "check_against_measurements": {"summary": "Six pure metals' faults were compared with the medians of electron microscopy's values (among them Cockayne 1971, Stobbs 1971, Jenkins 1972, Carter 1977, Mills 1989 and Balk 2001), and the ratio between two of them was about 30% off. Five solutes' slopes were 1.6 mJ/m² off for each at.%, against 2.7 for predicting no change: Sn in Ag (Ruff 1967), and in Cu, where ours were all steeper, Al (Carter 1977 and others), Mn (Phil. Mag. A 56, 161, 1987), Zn (Howie 1961) and Ge (J. Phys. Soc. Japan 18 Suppl. II, 118, 1963), the last two being single alloys of 8 to 10 at.% that we set against other studies' pure Cu. A sixth, Mg in Al (Kritzinger 1967), whose measured change is within its own error, was missed by 36. Those slopes took the pure metal as the zero. After tests in thicker stacks the third layer replaced it, and the same five are then 0.95 mJ/m² off, which is no fresh test. Differences between solutes were tested only within Cu, while nothing checks a solute in Au or the added volume.", "properties": {"slope of the stacking-fault energy": {"bar": "missed, with an error of 1.6 mJ/m² on five solutes in Cu and Ag, which is just at the bar and beats the 2.7 of predicting no change, though counting an imprecise measurement in Al would make both about 15, and the slope's zero has since been changed", "least_change_taken_as_resolved": "2.4 mJ/m² per at.%"}}}, "limits": "All is at 0 K. The solute takes the place of a metal atom and lies at random, so it doesn't gather at the fault, and whether it would dissolve or precipitate isn't tested. Each solute has six images of itself two bond lengths away in its layer, with their spins parallel. The third layer is the slope's zero, which leaves out whatever the solute does from afar, as by swelling the lattice. For six solutes in Cu, five of them picked since their third layer lay far from the pure metal's value, stacks of twelve layers gave slopes within 1.0 mJ/m² of these with their own farthest layer as the zero, and within 2.6 with the pure metal as the zero. All four slopes that were checked in Cu were 0.4 to 1.2 mJ/m² too negative, so the sign of a slope smaller than that is unsure. Lower states are sought only in the stacks with Fe or Co, from four other starts, which may miss one. Any other cell with spin starts from one state.", "values": [{"property": "volume that one dissolved atom adds", "value": 3.878, "unit": "Å³"}, {"property": "stacking-fault energy of the pure metal", "value": 51.074, "unit": "mJ/m²"}, {"property": "slope of the stacking-fault energy", "value": -0.005, "unit": "mJ/m² per at.%"}], "report": "Cu is fcc here, with a = 3.577 Å and a bulk modulus of 163 GPa.\nIn the grain, Cr (in place of one Cu, 12 neighbours at 2.57 Å and the next at 3.57, +3.3 µB) changes the volume by +3.88 Å³, or +34% of one Cu atom's. The learned potential PET-OMat relaxed that cell, and r²SCAN relaxed it further.\nAt 0 K, the intrinsic stacking fault of pure Cu costs 51.1 mJ/m². With Cr as a quarter of the first, second or third layer from the fault, it costs 53.0, 50.3 or 51.7. In so thin a stack the solute's images can shift all three alike, so the third is taken as the zero. A random solution has the first two's differences from it on both sides of the fault, so each at.% changes the fault's energy by -0.00 mJ/m².\nCr started with a spin, and keeps 3.3 µB with no fault, and 3.4, 3.3 and 3.3 µB with one.", "cells": [{"cell": "clean grain", "dft_version": "0.2.0", "k_mesh": [6, 6, 6], "energy_eV": -716173.368090774, "stress_GPa": [[-0.0239, 0.0, -0.0], [0.0, -0.0239, -0.0], [-0.0, -0.0, -0.0239]], "total_site_moment_bohr_magnetons": 0.0, "start_made_by": "the ideal lattice", "start_angstrom": {"symbols": ["Cu", "Cu", "Cu", "Cu", "Cu", "Cu", "Cu", "Cu", "Cu", "Cu", "Cu", "Cu", "Cu", "Cu", "Cu", "Cu", "Cu", "Cu", "Cu", "Cu", "Cu", "Cu", "Cu", "Cu", "Cu", "Cu", "Cu", "Cu", "Cu", "Cu", "Cu", "Cu", "Cu", "Cu", "Cu", "Cu", "Cu", "Cu", "Cu", "Cu", "Cu", "Cu", "Cu", "Cu", "Cu", "Cu", "Cu", "Cu", "Cu", "Cu", "Cu", "Cu", "Cu", "Cu", "Cu", "Cu", "Cu", "Cu", "Cu", "Cu", "Cu", "Cu", "Cu", "Cu", "Cu", "Cu", "Cu", "Cu", "Cu", "Cu", "Cu", "Cu", "Cu", "Cu", "Cu", "Cu", "Cu", "Cu", "Cu", "Cu", "Cu", "Cu", "Cu", "Cu", "Cu", "Cu", "Cu", "Cu", "Cu", "Cu", "Cu", "Cu", "Cu", "Cu", "Cu", "Cu", "Cu", "Cu", "Cu", "Cu", "Cu", "Cu", "Cu", "Cu", "Cu", "Cu", "Cu", "Cu"], "cell": [[10.7304, 0.0, 0.0], [0.0, 10.7304, 0.0], [0.0, 0.0, 10.7304]], "positions": [[0.0, 0.0, 0.0], [0.0, 1.7884, 1.7884], [1.7884, 0.0, 1.7884], [1.7884, 1.7884, 0.0], [0.0, 0.0, 3.5768], [0.0, 1.7884, 5.3652], [1.7884, 0.0, 5.3652], [1.7884, 1.7884, 3.5768], [0.0, 0.0, 7.1536], [0.0, 1.7884, 8.942], [1.7884, 0.0, 8.942], [1.7884, 1.7884, 7.1536], [0.0, 3.5768, 0.0], [0.0, 5.3652, 1.7884], [1.7884, 3.5768, 1.7884], [1.7884, 5.3652, 0.0], [0.0, 3.5768, 3.5768], [0.0, 5.3652, 5.3652], [1.7884, 3.5768, 5.3652], [1.7884, 5.3652, 3.5768], [0.0, 3.5768, 7.1536], [0.0, 5.3652, 8.942], [1.7884, 3.5768, 8.942], [1.7884, 5.3652, 7.1536], [0.0, 7.1536, 0.0], [0.0, 8.942, 1.7884], [1.7884, 7.1536, 1.7884], [1.7884, 8.942, 0.0], [0.0, 7.1536, 3.5768], [0.0, 8.942, 5.3652], [1.7884, 7.1536, 5.3652], [1.7884, 8.942, 3.5768], [0.0, 7.1536, 7.1536], [0.0, 8.942, 8.942], [1.7884, 7.1536, 8.942], [1.7884, 8.942, 7.1536], [3.5768, 0.0, 0.0], [3.5768, 1.7884, 1.7884], [5.3652, 0.0, 1.7884], [5.3652, 1.7884, 0.0], [3.5768, 0.0, 3.5768], [3.5768, 1.7884, 5.3652], [5.3652, 0.0, 5.3652], [5.3652, 1.7884, 3.5768], [3.5768, 0.0, 7.1536], [3.5768, 1.7884, 8.942], [5.3652, 0.0, 8.942], [5.3652, 1.7884, 7.1536], [3.5768, 3.5768, 0.0], [3.5768, 5.3652, 1.7884], [5.3652, 3.5768, 1.7884], [5.3652, 5.3652, 0.0], [3.5768, 3.5768, 3.5768], [3.5768, 5.3652, 5.3652], [5.3652, 3.5768, 5.3652], [5.3652, 5.3652, 3.5768], [3.5768, 3.5768, 7.1536], [3.5768, 5.3652, 8.942], [5.3652, 3.5768, 8.942], [5.3652, 5.3652, 7.1536], [3.5768, 7.1536, 0.0], [3.5768, 8.942, 1.7884], [5.3652, 7.1536, 1.7884], [5.3652, 8.942, 0.0], [3.5768, 7.1536, 3.5768], [3.5768, 8.942, 5.3652], [5.3652, 7.1536, 5.3652], [5.3652, 8.942, 3.5768], [3.5768, 7.1536, 7.1536], [3.5768, 8.942, 8.942], [5.3652, 7.1536, 8.942], [5.3652, 8.942, 7.1536], [7.1536, 0.0, 0.0], [7.1536, 1.7884, 1.7884], [8.942, 0.0, 1.7884], [8.942, 1.7884, 0.0], [7.1536, 0.0, 3.5768], [7.1536, 1.7884, 5.3652], [8.942, 0.0, 5.3652], [8.942, 1.7884, 3.5768], [7.1536, 0.0, 7.1536], [7.1536, 1.7884, 8.942], [8.942, 0.0, 8.942], [8.942, 1.7884, 7.1536], [7.1536, 3.5768, 0.0], [7.1536, 5.3652, 1.7884], [8.942, 3.5768, 1.7884], [8.942, 5.3652, 0.0], [7.1536, 3.5768, 3.5768], [7.1536, 5.3652, 5.3652], [8.942, 3.5768, 5.3652], [8.942, 5.3652, 3.5768], [7.1536, 3.5768, 7.1536], [7.1536, 5.3652, 8.942], [8.942, 3.5768, 8.942], [8.942, 5.3652, 7.1536], [7.1536, 7.1536, 0.0], [7.1536, 8.942, 1.7884], [8.942, 7.1536, 1.7884], [8.942, 8.942, 0.0], [7.1536, 7.1536, 3.5768], [7.1536, 8.942, 5.3652], [8.942, 7.1536, 5.3652], [8.942, 8.942, 3.5768], [7.1536, 7.1536, 7.1536], [7.1536, 8.942, 8.942], [8.942, 7.1536, 8.942], [8.942, 8.942, 7.1536]]}, "relaxed_by_dft_angstrom": {"symbols": ["Cu", "Cu", "Cu", "Cu", "Cu", "Cu", "Cu", "Cu", "Cu", "Cu", "Cu", "Cu", "Cu", "Cu", "Cu", "Cu", "Cu", "Cu", "Cu", "Cu", "Cu", "Cu", "Cu", "Cu", "Cu", "Cu", "Cu", "Cu", "Cu", "Cu", "Cu", "Cu", "Cu", "Cu", "Cu", "Cu", "Cu", "Cu", "Cu", "Cu", "Cu", "Cu", "Cu", "Cu", "Cu", "Cu", "Cu", "Cu", "Cu", "Cu", "Cu", "Cu", "Cu", "Cu", "Cu", "Cu", "Cu", "Cu", "Cu", "Cu", "Cu", "Cu", "Cu", "Cu", "Cu", "Cu", "Cu", "Cu", "Cu", "Cu", "Cu", "Cu", "Cu", "Cu", "Cu", "Cu", "Cu", "Cu", "Cu", "Cu", "Cu", "Cu", "Cu", "Cu", "Cu", "Cu", "Cu", "Cu", "Cu", "Cu", "Cu", "Cu", "Cu", "Cu", "Cu", "Cu", "Cu", "Cu", "Cu", "Cu", "Cu", "Cu", "Cu", "Cu", "Cu", "Cu", "Cu", "Cu"], "cell": [[10.7304, 0.0, 0.0], [0.0, 10.7304, 0.0], [0.0, 0.0, 10.7304]], "positions": [[-0.0, -0.0, -0.0], [-0.0, 1.7884, 1.7884], [1.7884, -0.0, 1.7884], [1.7884, 1.7884, -0.0], [-0.0, -0.0, 3.5768], [-0.0, 1.7884, 5.3652], [1.7884, -0.0, 5.3652], [1.7884, 1.7884, 3.5768], [-0.0, -0.0, 7.1536], [-0.0, 1.7884, 8.942], [1.7884, -0.0, 8.942], [1.7884, 1.7884, 7.1536], [-0.0, 3.5768, -0.0], [-0.0, 5.3652, 1.7884], [1.7884, 3.5768, 1.7884], [1.7884, 5.3652, -0.0], [-0.0, 3.5768, 3.5768], [-0.0, 5.3652, 5.3652], [1.7884, 3.5768, 5.3652], [1.7884, 5.3652, 3.5768], [-0.0, 3.5768, 7.1536], [-0.0, 5.3652, 8.942], [1.7884, 3.5768, 8.942], [1.7884, 5.3652, 7.1536], [-0.0, 7.1536, -0.0], [-0.0, 8.942, 1.7884], [1.7884, 7.1536, 1.7884], [1.7884, 8.942, -0.0], [-0.0, 7.1536, 3.5768], [-0.0, 8.942, 5.3652], [1.7884, 7.1536, 5.3652], [1.7884, 8.942, 3.5768], [-0.0, 7.1536, 7.1536], [-0.0, 8.942, 8.942], [1.7884, 7.1536, 8.942], [1.7884, 8.942, 7.1536], [3.5768, -0.0, -0.0], [3.5768, 1.7884, 1.7884], [5.3652, -0.0, 1.7884], [5.3652, 1.7884, -0.0], [3.5768, -0.0, 3.5768], [3.5768, 1.7884, 5.3652], [5.3652, -0.0, 5.3652], [5.3652, 1.7884, 3.5768], [3.5768, -0.0, 7.1536], [3.5768, 1.7884, 8.942], [5.3652, -0.0, 8.942], [5.3652, 1.7884, 7.1536], [3.5768, 3.5768, -0.0], [3.5768, 5.3652, 1.7884], [5.3652, 3.5768, 1.7884], [5.3652, 5.3652, -0.0], [3.5768, 3.5768, 3.5768], [3.5768, 5.3652, 5.3652], [5.3652, 3.5768, 5.3652], [5.3652, 5.3652, 3.5768], [3.5768, 3.5768, 7.1536], [3.5768, 5.3652, 8.942], [5.3652, 3.5768, 8.942], [5.3652, 5.3652, 7.1536], [3.5768, 7.1536, -0.0], [3.5768, 8.942, 1.7884], [5.3652, 7.1536, 1.7884], [5.3652, 8.942, -0.0], [3.5768, 7.1536, 3.5768], [3.5768, 8.942, 5.3652], [5.3652, 7.1536, 5.3652], [5.3652, 8.942, 3.5768], [3.5768, 7.1536, 7.1536], [3.5768, 8.942, 8.942], [5.3652, 7.1536, 8.942], [5.3652, 8.942, 7.1536], [7.1536, -0.0, -0.0], [7.1536, 1.7884, 1.7884], [8.942, -0.0, 1.7884], [8.942, 1.7884, -0.0], [7.1536, -0.0, 3.5768], [7.1536, 1.7884, 5.3652], [8.942, -0.0, 5.3652], [8.942, 1.7884, 3.5768], [7.1536, -0.0, 7.1536], [7.1536, 1.7884, 8.942], [8.942, -0.0, 8.942], [8.942, 1.7884, 7.1536], [7.1536, 3.5768, -0.0], [7.1536, 5.3652, 1.7884], [8.942, 3.5768, 1.7884], [8.942, 5.3652, -0.0], [7.1536, 3.5768, 3.5768], [7.1536, 5.3652, 5.3652], [8.942, 3.5768, 5.3652], [8.942, 5.3652, 3.5768], [7.1536, 3.5768, 7.1536], [7.1536, 5.3652, 8.942], [8.942, 3.5768, 8.942], [8.942, 5.3652, 7.1536], [7.1536, 7.1536, -0.0], [7.1536, 8.942, 1.7884], [8.942, 7.1536, 1.7884], [8.942, 8.942, -0.0], [7.1536, 7.1536, 3.5768], [7.1536, 8.942, 5.3652], [8.942, 7.1536, 5.3652], [8.942, 8.942, 3.5768], [7.1536, 7.1536, 7.1536], [7.1536, 8.942, 8.942], [8.942, 7.1536, 8.942], [8.942, 8.942, 7.1536]]}}, {"cell": "grain with one Cr", "site": "in place of one Cu, 12 neighbours at 2.57 Å and the next at 3.57, +3.3 µB", "energy_from_the_grain_eV": 0.0, "dft_version": "0.2.0", "k_mesh": [6, 6, 6], "energy_eV": -712924.1511669991, "stress_GPa": [[-0.5362, -0.0, -0.0], [-0.0, -0.5362, -0.0], [-0.0, -0.0, -0.5362]], "total_site_moment_bohr_magnetons": 3.74, "start_made_by": "relaxation in the learned potential PET-OMat", "start_angstrom": {"symbols": ["Cr", "Cu", "Cu", "Cu", "Cu", "Cu", "Cu", "Cu", "Cu", "Cu", "Cu", "Cu", "Cu", "Cu", "Cu", "Cu", "Cu", "Cu", "Cu", "Cu", "Cu", "Cu", "Cu", "Cu", "Cu", "Cu", "Cu", "Cu", "Cu", "Cu", "Cu", "Cu", "Cu", "Cu", "Cu", "Cu", "Cu", "Cu", "Cu", "Cu", "Cu", "Cu", "Cu", "Cu", "Cu", "Cu", "Cu", "Cu", "Cu", "Cu", "Cu", "Cu", "Cu", "Cu", "Cu", "Cu", "Cu", "Cu", "Cu", "Cu", "Cu", "Cu", "Cu", "Cu", "Cu", "Cu", "Cu", "Cu", "Cu", "Cu", "Cu", "Cu", "Cu", "Cu", "Cu", "Cu", "Cu", "Cu", "Cu", "Cu", "Cu", "Cu", "Cu", "Cu", "Cu", "Cu", "Cu", "Cu", "Cu", "Cu", "Cu", "Cu", "Cu", "Cu", "Cu", "Cu", "Cu", "Cu", "Cu", "Cu", "Cu", "Cu", "Cu", "Cu", "Cu", "Cu", "Cu", "Cu"], "cell": [[10.7304, 0.0, 0.0], [0.0, 10.7304, 0.0], [0.0, 0.0, 10.7304]], "positions": [[0.001141, 0.002503, 0.005775], [0.001141, 1.805288, 1.80856], [1.803927, 0.002503, 1.80856], [1.803927, 1.805288, 0.005775], [0.001141, 0.002503, 3.57651], [0.001141, 1.789582, 5.370975], [1.788221, 0.002503, 5.370975], [1.792997, 1.794358, 3.587326], [0.001141, 0.002503, 7.16544], [0.001141, 1.805288, 8.93339], [1.803927, 0.002503, 8.93339], [1.792997, 1.794358, 7.154624], [0.001141, 3.573238, 0.005775], [0.001141, 5.367703, 1.792854], [1.792997, 3.584054, 1.79763], [1.788221, 5.367703, 0.005775], [0.001141, 3.586257, 3.589529], [0.001141, 5.367703, 5.370975], [1.790876, 3.580825, 5.370975], [1.790876, 5.367703, 3.584097], [0.001141, 3.586257, 7.152421], [0.001141, 5.367703, 8.949096], [1.792997, 3.584054, 8.94432], [1.790876, 5.367703, 7.157853], [0.001141, 7.162168, 0.005775], [0.001141, 8.930118, 1.80856], [1.792997, 7.151352, 1.79763], [1.803927, 8.930118, 0.005775], [0.001141, 7.149149, 3.589529], [0.001141, 8.945824, 5.370975], [1.790876, 7.154581, 5.370975], [1.792997, 8.941048, 3.587326], [0.001141, 7.149149, 7.152421], [0.001141, 8.930118, 8.93339], [1.792997, 7.151352, 8.94432], [1.792997, 8.941048, 7.154624], [3.571877, 0.002503, 0.005775], [3.582693, 1.794358, 1.79763], [5.366341, 0.002503, 1.792854], [5.366341, 1.789582, 0.005775], [3.584896, 0.002503, 3.589529], [3.579464, 1.792237, 5.370975], [5.366341, 0.002503, 5.370975], [5.366341, 1.792237, 3.584097], [3.584896, 0.002503, 7.152421], [3.582693, 1.794358, 8.94432], [5.366341, 0.002503, 8.949096], [5.366341, 1.792237, 7.157853], [3.584896, 3.586257, 0.005775], [3.579464, 5.367703, 1.795509], [5.366341, 3.580825, 1.795509], [5.366341, 5.367703, 0.005775], [3.579728, 3.581089, 3.584361], [3.57913, 5.367703, 5.370975], [5.366341, 3.580491, 5.370975], [5.366341, 5.367703, 3.583763], [3.579728, 3.581089, 7.157589], [3.579464, 5.367703, 8.946441], [5.366341, 3.580825, 8.946441], [5.366341, 5.367703, 7.158187], [3.584896, 7.149149, 0.005775], [3.582693, 8.941048, 1.79763], [5.366341, 7.154581, 1.795509], [5.366341, 8.945824, 0.005775], [3.579728, 7.154317, 3.584361], [3.579464, 8.943169, 5.370975], [5.366341, 7.154915, 5.370975], [5.366341, 8.943169, 3.584097], [3.579728, 7.154317, 7.157589], [3.582693, 8.941048, 8.94432], [5.366341, 7.154581, 8.946441], [5.366341, 8.943169, 7.157853], [7.160806, 0.002503, 0.005775], [7.14999, 1.794358, 1.79763], [8.928756, 0.002503, 1.80856], [8.928756, 1.805288, 0.005775], [7.147787, 0.002503, 3.589529], [7.153219, 1.792237, 5.370975], [8.944462, 0.002503, 5.370975], [8.939686, 1.794358, 3.587326], [7.147787, 0.002503, 7.152421], [7.14999, 1.794358, 8.94432], [8.928756, 0.002503, 8.93339], [8.939686, 1.794358, 7.154624], [7.147787, 3.586257, 0.005775], [7.153219, 5.367703, 1.795509], [8.939686, 3.584054, 1.79763], [8.944462, 5.367703, 0.005775], [7.152955, 3.581089, 3.584361], [7.153553, 5.367703, 5.370975], [8.941807, 3.580825, 5.370975], [8.941807, 5.367703, 3.584097], [7.152955, 3.581089, 7.157589], [7.153219, 5.367703, 8.946441], [8.939686, 3.584054, 8.94432], [8.941807, 5.367703, 7.157853], [7.147787, 7.149149, 0.005775], [7.14999, 8.941048, 1.79763], [8.939686, 7.151352, 1.79763], [8.928756, 8.930118, 0.005775], [7.152955, 7.154317, 3.584361], [7.153219, 8.943169, 5.370975], [8.941807, 7.154581, 5.370975], [8.939686, 8.941048, 3.587326], [7.152955, 7.154317, 7.157589], [7.14999, 8.941048, 8.94432], [8.939686, 7.151352, 8.94432], [8.939686, 8.941048, 7.154624]]}, "relaxed_by_dft_angstrom": {"symbols": ["Cr", "Cu", "Cu", "Cu", "Cu", "Cu", "Cu", "Cu", "Cu", "Cu", "Cu", "Cu", "Cu", "Cu", "Cu", "Cu", "Cu", "Cu", "Cu", "Cu", "Cu", "Cu", "Cu", "Cu", "Cu", "Cu", "Cu", "Cu", "Cu", "Cu", "Cu", "Cu", "Cu", "Cu", "Cu", "Cu", "Cu", "Cu", "Cu", "Cu", "Cu", "Cu", "Cu", "Cu", "Cu", "Cu", "Cu", "Cu", "Cu", "Cu", "Cu", "Cu", "Cu", "Cu", "Cu", "Cu", "Cu", "Cu", "Cu", "Cu", "Cu", "Cu", "Cu", "Cu", "Cu", "Cu", "Cu", "Cu", "Cu", "Cu", "Cu", "Cu", "Cu", "Cu", "Cu", "Cu", "Cu", "Cu", "Cu", "Cu", "Cu", "Cu", "Cu", "Cu", "Cu", "Cu", "Cu", "Cu", "Cu", "Cu", "Cu", "Cu", "Cu", "Cu", "Cu", "Cu", "Cu", "Cu", "Cu", "Cu", "Cu", "Cu", "Cu", "Cu", "Cu", "Cu", "Cu", "Cu"], "cell": [[10.7304, 0.0, 0.0], [0.0, 10.7304, 0.0], [0.0, 0.0, 10.7304]], "positions": [[0.001141, 0.002503, 0.005775], [0.001141, 1.817615, 1.820887], [1.816253, 0.002503, 1.820887], [1.816253, 1.817615, 0.005775], [0.001141, 0.002503, 3.576284], [0.001141, 1.78997, 5.370975], [1.788608, 0.002503, 5.370975], [1.794179, 1.795541, 3.589548], [0.001141, 0.002503, 7.165666], [0.001141, 1.817615, 8.921063], [1.816253, 0.002503, 8.921063], [1.794179, 1.795541, 7.152402], [0.001141, 3.573012, 0.005775], [0.001141, 5.367703, 1.793242], [1.794179, 3.586276, 1.798813], [1.788608, 5.367703, 0.005775], [0.001141, 3.589867, 3.593139], [0.001141, 5.367703, 5.370975], [1.792197, 3.58168, 5.370975], [1.792197, 5.367703, 3.584952], [0.001141, 3.589867, 7.148811], [0.001141, 5.367703, 8.948708], [1.794179, 3.586276, 8.943137], [1.792197, 5.367703, 7.156998], [0.001141, 7.162394, 0.005775], [0.001141, 8.917791, 1.820887], [1.794179, 7.14913, 1.798813], [1.816253, 8.917791, 0.005775], [0.001141, 7.145539, 3.593139], [0.001141, 8.945436, 5.370975], [1.792197, 7.153726, 5.370975], [1.794179, 8.939865, 3.589548], [0.001141, 7.145539, 7.148811], [0.001141, 8.917791, 8.921063], [1.794179, 7.14913, 8.943137], [1.794179, 8.939865, 7.152402], [3.57165, 0.002503, 0.005775], [3.584915, 1.795541, 1.798813], [5.366341, 0.002503, 1.793242], [5.366341, 1.78997, 0.005775], [3.588506, 0.002503, 3.593139], [3.580319, 1.793559, 5.370975], [5.366341, 0.002503, 5.370975], [5.366341, 1.793559, 3.584952], [3.588506, 0.002503, 7.148811], [3.584915, 1.795541, 8.943137], [5.366341, 0.002503, 8.948708], [5.366341, 1.793559, 7.156998], [3.588506, 3.589867, 0.005775], [3.580319, 5.367703, 1.796831], [5.366341, 3.58168, 1.796831], [5.366341, 5.367703, 0.005775], [3.580271, 3.581633, 3.584905], [3.579808, 5.367703, 5.370975], [5.366341, 3.58117, 5.370975], [5.366341, 5.367703, 3.584442], [3.580271, 3.581633, 7.157045], [3.580319, 5.367703, 8.945119], [5.366341, 3.58168, 8.945119], [5.366341, 5.367703, 7.157508], [3.588506, 7.145539, 0.005775], [3.584915, 8.939865, 1.798813], [5.366341, 7.153726, 1.796831], [5.366341, 8.945436, 0.005775], [3.580271, 7.153773, 3.584905], [3.580319, 8.941847, 5.370975], [5.366341, 7.154236, 5.370975], [5.366341, 8.941847, 3.584952], [3.580271, 7.153773, 7.157045], [3.584915, 8.939865, 8.943137], [5.366341, 7.153726, 8.945119], [5.366341, 8.941847, 7.156998], [7.161033, 0.002503, 0.005775], [7.147768, 1.795541, 1.798813], [8.916429, 0.002503, 1.820887], [8.916429, 1.817615, 0.005775], [7.144177, 0.002503, 3.593139], [7.152364, 1.793559, 5.370975], [8.944074, 0.002503, 5.370975], [8.938504, 1.795541, 3.589548], [7.144177, 0.002503, 7.148811], [7.147768, 1.795541, 8.943137], [8.916429, 0.002503, 8.921063], [8.938504, 1.795541, 7.152402], [7.144177, 3.589867, 0.005775], [7.152364, 5.367703, 1.796831], [8.938504, 3.586276, 1.798813], [8.944074, 5.367703, 0.005775], [7.152411, 3.581633, 3.584905], [7.152875, 5.367703, 5.370975], [8.940486, 3.58168, 5.370975], [8.940486, 5.367703, 3.584952], [7.152411, 3.581633, 7.157045], [7.152364, 5.367703, 8.945119], [8.938504, 3.586276, 8.943137], [8.940486, 5.367703, 7.156998], [7.144177, 7.145539, 0.005775], [7.147768, 8.939865, 1.798813], [8.938504, 7.14913, 1.798813], [8.916429, 8.917791, 0.005775], [7.152411, 7.153773, 3.584905], [7.152364, 8.941847, 5.370975], [8.940486, 7.153726, 5.370975], [8.938504, 8.939865, 3.589548], [7.152411, 7.153773, 7.157045], [7.147768, 8.939865, 8.943137], [8.938504, 7.14913, 8.943137], [8.938504, 8.939865, 7.152402]]}}, {"cell": "close-packed stack, pure, with no fault", "dft_version": "0.2.0", "k_mesh": [17, 17, 6], "energy_eV": -159149.63501118048, "stress_GPa": [[0.0188, -0.0, 0.0], [-0.0, 0.0188, -0.0], [0.0, -0.0, -0.026]], "total_site_moment_bohr_magnetons": 0.0, "start_made_by": "the ideal lattice", "start_angstrom": {"symbols": ["Cu", "Cu", "Cu", "Cu", "Cu", "Cu", "Cu", "Cu", "Cu", "Cu", "Cu", "Cu", "Cu", "Cu", "Cu", "Cu", "Cu", "Cu", "Cu", "Cu", "Cu", "Cu", "Cu", "Cu"], "cell": [[5.058642, -0.0, 0.0], [2.529321, 4.380912, 0.0], [0.0, -0.0, 12.391091]], "positions": [[0.0, 0.0, 0.0], [1.26466, 2.190456, 0.0], [2.529321, -0.0, 0.0], [3.793981, 2.190456, 0.0], [1.26466, 0.730152, 2.065182], [2.529321, 2.920608, 2.065182], [3.793981, 0.730152, 2.065182], [5.058642, 2.920608, 2.065182], [2.529321, 1.460304, 4.130364], [3.793981, 3.65076, 4.130364], [5.058642, 1.460304, 4.130364], [6.323302, 3.65076, 4.130364], [3.793981, 2.190456, 6.195546], [2.529321, -0.0, 6.195546], [1.26466, 2.190456, 6.195546], [0.0, -0.0, 6.195546], [5.058642, 2.920608, 8.260728], [3.793981, 0.730152, 8.260728], [2.529321, 2.920608, 8.260728], [1.26466, 0.730152, 8.260728], [6.323302, 3.65076, 10.32591], [5.058642, 1.460304, 10.32591], [3.793981, 3.65076, 10.32591], [2.529321, 1.460304, 10.32591]]}, "relaxed_by_dft_angstrom": {"symbols": ["Cu", "Cu", "Cu", "Cu", "Cu", "Cu", "Cu", "Cu", "Cu", "Cu", "Cu", "Cu", "Cu", "Cu", "Cu", "Cu", "Cu", "Cu", "Cu", "Cu", "Cu", "Cu", "Cu", "Cu"], "cell": [[5.058642, 0.0, 0.0], [2.529321, 4.380912, 0.0], [0.0, 0.0, 12.391091]], "positions": [[-0.0, -0.0, 0.0], [1.26466, 2.190456, 0.0], [2.529321, -0.0, 0.0], [3.793981, 2.190456, 0.0], [1.26466, 0.730152, 2.065182], [2.529321, 2.920608, 2.065182], [3.793981, 0.730152, 2.065182], [5.058642, 2.920608, 2.065182], [2.529321, 1.460304, 4.130364], [3.793981, 3.65076, 4.130364], [5.058642, 1.460304, 4.130364], [6.323302, 3.65076, 4.130364], [3.793981, 2.190456, 6.195546], [2.529321, -0.0, 6.195546], [1.26466, 2.190456, 6.195546], [-0.0, -0.0, 6.195546], [5.058642, 2.920608, 8.260728], [3.793981, 0.730152, 8.260728], [2.529321, 2.920608, 8.260728], [1.26466, 0.730152, 8.260728], [6.323302, 3.65076, 10.32591], [5.058642, 1.460304, 10.32591], [3.793981, 3.65076, 10.32591], [2.529321, 1.460304, 10.32591]]}}, {"cell": "close-packed stack, pure, with a fault", "dft_version": "0.2.0", "k_mesh": [17, 17, 6], "energy_eV": -159149.56436518327, "stress_GPa": [[0.0863, -0.001, 0.0045], [-0.001, 0.0851, -0.0026], [0.0045, -0.0026, -0.3107]], "total_site_moment_bohr_magnetons": 0.0, "start_made_by": "the ideal lattice", "start_angstrom": {"symbols": ["Cu", "Cu", "Cu", "Cu", "Cu", "Cu", "Cu", "Cu", "Cu", "Cu", "Cu", "Cu", "Cu", "Cu", "Cu", "Cu", "Cu", "Cu", "Cu", "Cu", "Cu", "Cu", "Cu", "Cu"], "cell": [[5.058642, -0.0, 0.0], [2.529321, 4.380912, 0.0], [-1.26466, 0.730152, 12.391091]], "positions": [[0.0, 0.0, 0.0], [1.26466, 2.190456, 0.0], [2.529321, -0.0, 0.0], [3.793981, 2.190456, 0.0], [1.26466, 0.730152, 2.065182], [2.529321, 2.920608, 2.065182], [3.793981, 0.730152, 2.065182], [5.058642, 2.920608, 2.065182], [2.529321, 1.460304, 4.130364], [3.793981, 3.65076, 4.130364], [5.058642, 1.460304, 4.130364], [6.323302, 3.65076, 4.130364], [3.793981, 2.190456, 6.195546], [5.058642, 4.380912, 6.195546], [1.26466, 2.190456, 6.195546], [2.529321, 4.380912, 6.195546], [5.058642, 2.920608, 8.260728], [3.793981, 0.730152, 8.260728], [2.529321, 2.920608, 8.260728], [1.26466, 0.730152, 8.260728], [1.26466, 3.65076, 10.32591], [0.0, 1.460304, 10.32591], [3.793981, 3.65076, 10.32591], [2.529321, 1.460304, 10.32591]]}, "relaxed_by_dft_angstrom": {"symbols": ["Cu", "Cu", "Cu", "Cu", "Cu", "Cu", "Cu", "Cu", "Cu", "Cu", "Cu", "Cu", "Cu", "Cu", "Cu", "Cu", "Cu", "Cu", "Cu", "Cu", "Cu", "Cu", "Cu", "Cu"], "cell": [[5.058642, 0.0, 0.0], [2.529321, 4.380912, 0.0], [-1.26466, 0.730152, 12.391091]], "positions": [[2.9e-05, -1.7e-05, 0.003569], [1.264689, 2.190439, 0.003569], [2.52935, -1.7e-05, 0.003569], [3.79401, 2.190439, 0.003569], [1.264682, 0.730139, 2.069665], [2.529342, 2.920595, 2.069665], [3.794003, 0.730139, 2.069665], [5.058663, 2.920595, 2.069665], [2.52933, 1.460299, 4.131481], [3.793991, 3.650755, 4.131481], [5.058651, 1.460299, 4.131481], [6.323312, 3.650755, 4.131481], [3.793972, 2.190461, 6.194429], [5.058632, 4.380917, 6.194429], [1.264651, 2.190461, 6.194429], [2.529311, 4.380917, 6.194429], [5.05862, 2.920621, 8.256245], [3.79396, 0.730165, 8.256245], [2.529299, 2.920621, 8.256245], [1.264639, 0.730165, 8.256245], [1.264631, 3.650777, 10.322341], [-2.9e-05, 1.460321, 10.322341], [3.793952, 3.650777, 10.322341], [2.529292, 1.460321, 10.322341]]}}, {"cell": "close-packed stack, one Cr, with no fault", "dft_version": "0.2.0", "k_mesh": [17, 17, 6], "energy_eV": -155900.4023628357, "stress_GPa": [[-0.1275, -0.0, 0.0], [-0.0, -0.1275, -0.0], [0.0, -0.0, 0.1315]], "total_site_moment_bohr_magnetons": 3.77, "start_made_by": "the ideal lattice", "start_angstrom": {"symbols": ["Cr", "Cu", "Cu", "Cu", "Cu", "Cu", "Cu", "Cu", "Cu", "Cu", "Cu", "Cu", "Cu", "Cu", "Cu", "Cu", "Cu", "Cu", "Cu", "Cu", "Cu", "Cu", "Cu", "Cu"], "cell": [[5.082684, 0.0, 0.0], [2.541342, 4.401733, 0.0], [0.0, 0.0, 12.449981]], "positions": [[0.0, 0.0, 0.0], [1.270671, 2.200867, 0.0], [2.541342, 0.0, 0.0], [3.812013, 2.200867, 0.0], [1.270671, 0.733622, 2.074997], [2.541342, 2.934489, 2.074997], [3.812013, 0.733622, 2.074997], [5.082684, 2.934489, 2.074997], [2.541342, 1.467244, 4.149994], [3.812013, 3.668111, 4.149994], [5.082684, 1.467244, 4.149994], [6.353354, 3.668111, 4.149994], [3.812013, 2.200867, 6.224991], [2.541342, 0.0, 6.224991], [1.270671, 2.200867, 6.224991], [-0.0, 0.0, 6.224991], [5.082684, 2.934489, 8.299987], [3.812013, 0.733622, 8.299987], [2.541342, 2.934489, 8.299987], [1.270671, 0.733622, 8.299987], [6.353354, 3.668111, 10.374984], [5.082684, 1.467244, 10.374984], [3.812013, 3.668111, 10.374984], [2.541342, 1.467244, 10.374984]]}, "relaxed_by_dft_angstrom": {"symbols": ["Cr", "Cu", "Cu", "Cu", "Cu", "Cu", "Cu", "Cu", "Cu", "Cu", "Cu", "Cu", "Cu", "Cu", "Cu", "Cu", "Cu", "Cu", "Cu", "Cu", "Cu", "Cu", "Cu", "Cu"], "cell": [[5.082684, 0.0, 0.0], [2.541342, 4.401733, 0.0], [0.0, 0.0, 12.449981]], "positions": [[-0.0, 0.0, 0.0], [1.270671, 2.200867, 0.0], [2.541342, 0.0, 0.0], [3.812013, 2.200867, 0.0], [1.281327, 0.739774, 2.114642], [2.541342, 2.922184, 2.114642], [3.801357, 0.739774, 2.114642], [5.082684, 2.934489, 2.069637], [2.541342, 1.467244, 4.181892], [3.815183, 3.66628, 4.160369], [5.082684, 1.470905, 4.160369], [6.350184, 3.66628, 4.160369], [3.812013, 2.200867, 6.224991], [2.541342, 0.0, 6.224991], [1.270671, 2.200867, 6.224991], [-0.0, 0.0, 6.224991], [5.082684, 2.934489, 8.26809], [3.808842, 0.735453, 8.289612], [2.541342, 2.930828, 8.289612], [1.273841, 0.735453, 8.289612], [6.342699, 3.661959, 10.33534], [5.082684, 1.479549, 10.33534], [3.822669, 3.661959, 10.33534], [2.541342, 1.467244, 10.380344]]}}, {"cell": "close-packed stack, one Cr in layer 1 from a fault", "dft_version": "0.2.0", "k_mesh": [17, 17, 6], "energy_eV": -155900.32829098584, "stress_GPa": [[-0.1043, 0.0022, 0.0037], [0.0022, -0.1018, -0.0021], [0.0037, -0.0021, -0.22]], "total_site_moment_bohr_magnetons": 3.81, "start_made_by": "the ideal lattice", "start_angstrom": {"symbols": ["Cr", "Cu", "Cu", "Cu", "Cu", "Cu", "Cu", "Cu", "Cu", "Cu", "Cu", "Cu", "Cu", "Cu", "Cu", "Cu", "Cu", "Cu", "Cu", "Cu", "Cu", "Cu", "Cu", "Cu"], "cell": [[5.082684, 0.0, 0.0], [2.541342, 4.401733, 0.0], [-1.270671, 0.733622, 12.449981]], "positions": [[0.0, 0.0, 0.0], [1.270671, 2.200867, 0.0], [2.541342, 0.0, 0.0], [3.812013, 2.200867, 0.0], [1.270671, 0.733622, 2.074997], [2.541342, 2.934489, 2.074997], [3.812013, 0.733622, 2.074997], [5.082684, 2.934489, 2.074997], [2.541342, 1.467244, 4.149994], [3.812013, 3.668111, 4.149994], [5.082684, 1.467244, 4.149994], [6.353354, 3.668111, 4.149994], [3.812013, 2.200867, 6.224991], [5.082684, 4.401733, 6.224991], [1.270671, 2.200867, 6.224991], [2.541342, 4.401733, 6.224991], [5.082684, 2.934489, 8.299987], [3.812013, 0.733622, 8.299987], [2.541342, 2.934489, 8.299987], [1.270671, 0.733622, 8.299987], [1.270671, 3.668111, 10.374984], [0.0, 1.467244, 10.374984], [3.812013, 3.668111, 10.374984], [2.541342, 1.467244, 10.374984]]}, "relaxed_by_dft_angstrom": {"symbols": ["Cr", "Cu", "Cu", "Cu", "Cu", "Cu", "Cu", "Cu", "Cu", "Cu", "Cu", "Cu", "Cu", "Cu", "Cu", "Cu", "Cu", "Cu", "Cu", "Cu", "Cu", "Cu", "Cu", "Cu"], "cell": [[5.082684, 0.0, 0.0], [2.541342, 4.401733, 0.0], [-1.270671, 0.733622, 12.449981]], "positions": [[0.000115, -6.6e-05, 0.003237], [1.279247, 2.195915, 0.003163], [2.541533, 0.010008, 0.002616], [3.803442, 2.195697, 0.002616], [1.281948, 0.73915, 2.12216], [2.542193, 2.921958, 2.12216], [3.801755, 0.739545, 2.122032], [5.082639, 2.934515, 2.06316], [2.541222, 1.467314, 4.186981], [3.817155, 3.665142, 4.162648], [5.083069, 1.473162, 4.159815], [6.348422, 3.664818, 4.159815], [3.814363, 2.20087, 6.226181], [5.083856, 4.399696, 6.226181], [1.268156, 2.202318, 6.227951], [2.539976, 4.402522, 6.216121], [5.078445, 2.936936, 8.281395], [3.812287, 0.733464, 8.282824], [2.545098, 2.93783, 8.277772], [1.269655, 0.728698, 8.277772], [1.270283, 3.656627, 10.330761], [0.009751, 1.473322, 10.330761], [3.811881, 3.668187, 10.382235], [2.531084, 1.473167, 10.329455]]}}, {"cell": "close-packed stack, one Cr in layer 2 from a fault", "dft_version": "0.2.0", "k_mesh": [17, 17, 6], "energy_eV": -155900.33214136894, "stress_GPa": [[-0.056, -0.0, -0.0076], [-0.0, -0.056, 0.0044], [-0.0076, 0.0044, -0.18]], "total_site_moment_bohr_magnetons": 3.8, "start_made_by": "the ideal lattice", "start_angstrom": {"symbols": ["Cu", "Cu", "Cu", "Cu", "Cr", "Cu", "Cu", "Cu", "Cu", "Cu", "Cu", "Cu", "Cu", "Cu", "Cu", "Cu", "Cu", "Cu", "Cu", "Cu", "Cu", "Cu", "Cu", "Cu"], "cell": [[5.082684, 0.0, 0.0], [2.541342, 4.401733, 0.0], [-1.270671, 0.733622, 12.449981]], "positions": [[0.0, 0.0, 0.0], [1.270671, 2.200867, 0.0], [2.541342, 0.0, 0.0], [3.812013, 2.200867, 0.0], [1.270671, 0.733622, 2.074997], [2.541342, 2.934489, 2.074997], [3.812013, 0.733622, 2.074997], [5.082684, 2.934489, 2.074997], [2.541342, 1.467244, 4.149994], [3.812013, 3.668111, 4.149994], [5.082684, 1.467244, 4.149994], [6.353354, 3.668111, 4.149994], [3.812013, 2.200867, 6.224991], [5.082684, 4.401733, 6.224991], [1.270671, 2.200867, 6.224991], [2.541342, 4.401733, 6.224991], [5.082684, 2.934489, 8.299987], [3.812013, 0.733622, 8.299987], [2.541342, 2.934489, 8.299987], [1.270671, 0.733622, 8.299987], [1.270671, 3.668111, 10.374984], [0.0, 1.467244, 10.374984], [3.812013, 3.668111, 10.374984], [2.541342, 1.467244, 10.374984]]}, "relaxed_by_dft_angstrom": {"symbols": ["Cu", "Cu", "Cu", "Cu", "Cr", "Cu", "Cu", "Cu", "Cu", "Cu", "Cu", "Cu", "Cu", "Cu", "Cu", "Cu", "Cu", "Cu", "Cu", "Cu", "Cu", "Cu", "Cu", "Cu"], "cell": [[5.082684, 0.0, 0.0], [2.541342, 4.401733, 0.0], [-1.270671, 0.733622, 12.449981]], "positions": [[-0.011198, -0.005647, -0.034656], [1.269963, 2.213388, -0.034656], [2.552057, -0.006186, -0.035043], [3.812372, 2.200659, 0.004297], [1.270792, 0.733552, 2.078174], [2.541911, 2.93416, 2.078741], [3.812019, 0.734224, 2.078531], [5.082166, 2.934182, 2.078531], [2.552498, 1.472989, 4.191321], [3.812616, 3.655577, 4.191321], [5.071592, 1.473649, 4.190636], [6.352885, 3.668382, 4.144419], [3.81195, 2.200903, 6.257917], [5.086281, 4.399656, 6.2373], [1.270599, 2.20521, 6.232013], [2.537544, 4.399624, 6.232013], [5.085146, 2.933634, 8.298415], [3.813984, 0.731917, 8.298415], [2.539012, 2.935834, 8.296465], [1.268812, 0.734696, 8.290441], [1.27381, 3.666298, 10.35703], [0.000422, 1.467001, 10.361363], [3.809336, 3.666952, 10.353411], [2.541007, 1.470142, 10.353411]]}}, {"cell": "close-packed stack, one Cr in layer 3 from a fault", "dft_version": "0.2.0", "k_mesh": [17, 17, 6], "energy_eV": -155900.33017685125, "stress_GPa": [[-0.0448, -0.0002, -0.0073], [-0.0002, -0.0451, 0.0042], [-0.0073, 0.0042, -0.1918]], "total_site_moment_bohr_magnetons": 3.78, "start_made_by": "the ideal lattice", "start_angstrom": {"symbols": ["Cu", "Cu", "Cu", "Cu", "Cu", "Cu", "Cu", "Cu", "Cr", "Cu", "Cu", "Cu", "Cu", "Cu", "Cu", "Cu", "Cu", "Cu", "Cu", "Cu", "Cu", "Cu", "Cu", "Cu"], "cell": [[5.082684, 0.0, 0.0], [2.541342, 4.401733, 0.0], [-1.270671, 0.733622, 12.449981]], "positions": [[0.0, 0.0, 0.0], [1.270671, 2.200867, 0.0], [2.541342, 0.0, 0.0], [3.812013, 2.200867, 0.0], [1.270671, 0.733622, 2.074997], [2.541342, 2.934489, 2.074997], [3.812013, 0.733622, 2.074997], [5.082684, 2.934489, 2.074997], [2.541342, 1.467244, 4.149994], [3.812013, 3.668111, 4.149994], [5.082684, 1.467244, 4.149994], [6.353354, 3.668111, 4.149994], [3.812013, 2.200867, 6.224991], [5.082684, 4.401733, 6.224991], [1.270671, 2.200867, 6.224991], [2.541342, 4.401733, 6.224991], [5.082684, 2.934489, 8.299987], [3.812013, 0.733622, 8.299987], [2.541342, 2.934489, 8.299987], [1.270671, 0.733622, 8.299987], [1.270671, 3.668111, 10.374984], [0.0, 1.467244, 10.374984], [3.812013, 3.668111, 10.374984], [2.541342, 1.467244, 10.374984]]}, "relaxed_by_dft_angstrom": {"symbols": ["Cu", "Cu", "Cu", "Cu", "Cu", "Cu", "Cu", "Cu", "Cr", "Cu", "Cu", "Cu", "Cu", "Cu", "Cu", "Cu", "Cu", "Cu", "Cu", "Cu", "Cu", "Cu", "Cu", "Cu"], "cell": [[5.082684, 0.0, 0.0], [2.541342, 4.401733, 0.0], [-1.270671, 0.733622, 12.449981]], "positions": [[-0.000717, 0.000414, -0.029658], [1.267614, 2.202632, -0.008407], [2.541676, -0.003253, -0.00547], [3.814998, 2.202204, -0.00547], [1.259587, 0.727848, 2.039597], [2.540801, 2.946975, 2.039597], [3.822784, 0.727404, 2.039921], [5.082958, 2.93433, 2.084556], [2.541279, 1.467281, 4.151021], [3.812009, 3.668113, 4.150851], [5.082612, 1.467254, 4.150866], [6.353311, 3.668168, 4.150866], [3.823076, 2.206567, 6.263895], [5.083279, 4.389302, 6.263895], [1.259633, 2.20724, 6.263193], [2.540887, 4.401995, 6.217934], [5.082427, 2.934637, 8.329417], [3.815549, 0.731581, 8.308856], [2.54154, 2.938774, 8.303946], [1.267059, 0.731309, 8.303946], [1.27312, 3.665563, 10.372991], [0.003431, 1.466397, 10.372991], [3.810162, 3.66918, 10.374367], [2.538501, 1.468884, 10.366112]]}}], "run_times": ["r²SCAN equation of state in the DFT code (1 atoms): 16 s on 16 vCPUs (Intel Xeon).", "vibrations with the learned potential PET-OMat (108 atoms): 66 s on 16 vCPUs (Intel Xeon).", "search for sites, and vibrations, with the learned potential PET-OMat (108 atoms): 89 s on 16 vCPUs (AMD EPYC).", "r²SCAN relaxation, 3 runs (24 to 108 atoms): 39 to 1,682 s each on 16 vCPUs (AMD EPYC).", "r²SCAN relaxation, 5 runs (24 atoms): 69 to 1,612 s each on 60 vCPUs (AMD EPYC).", "search for states of lower symmetry with the learned potential PET-OMat (24 atoms): 15 s on 16 vCPUs (Intel Xeon)."]}